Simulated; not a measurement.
{"formula": "CaVAsO6", "space_group": "P-31c", "property": "phonon spectrum", "method": {"name": "harmonic phonons by finite displacements in r²SCAN", "program": "Our DFT code for the forces and phonopy 4.13 for the interpolation, with our own scripts for the force constants and sums", "known_error": "In our tests of r²SCAN, 11 of 136 crystals with a measured structure had an imaginary mode, and in 7 crystals whose lowest mode was at 20i to 73i cm⁻¹, VASP's lay within 9 cm⁻¹ of it."}, "notes": ["The force constants are from frozen waves at 4 distinct wavevectors, on a superlattice that is at least 9 Å across.", "The LO–TO splitting is from Born charges and ε∞ found by perturbation theory in our DFT code with r²SCAN.", "The optical frequencies at Γ are without the shift of the longitudinal modes.", "The zone's boundary is listed only where a wave doubles the cell.", "The dispersion's lines are in the reciprocal axes of the conventional cell, and run from Γ up to the wave that doubles the primitive cell. A point with * is interpolated, which is least sure for the lowest branches, and can make a real mode imaginary. At ζ = 0 the longitudinal modes have their shift for that direction. On a superlattice under 10 Å across, a low mode with * can be off by half or more, as one was in our test of HfVGe.", "A negative frequency is an imaginary one.", "The remaining notes are on the crystal's structure and ground state.", "The gap in r²SCAN is typically 20 to 30% too narrow, by our tests."], "caution": "Some of these results are doubtful; see the notes after them.", "values": {"has_imaginary_modes": true, "most_imaginary_frequency_cm-1": -76, "most_imaginary_at": "Γ", "highest_frequency_cm-1": 748, "optical_frequencies_at_gamma_cm-1": [-76, 57, 82, 82, 128, 165, 165, 190, 190, 206, 223, 223, 245, 245, 284, 296, 306, 306, 306, 312, 312, 334, 349, 382, 382, 385, 385, 467, 467, 481, 481, 519, 519, 529, 529, 546, 546, 549, 549, 586, 589, 621, 694, 694, 699, 701, 701, 702, 734, 736, 736], "highest_longitudinal_frequency_at_gamma_cm-1": 745, "frequencies_at_zone_boundary_cm-1": {"M": [-49, 71, 84, 112, 112, 150, 152, 166, 175, 194, 197, 206, 214, 227, 236, 243, 248, 277, 280, 283, 292, 311, 328, 332, 333, 336, 395, 395, 412, 431, 440, 441, 488, 489, 522, 530, 560, 571, 571, 585, 591, 595, 613, 626, 651, 676, 683, 699, 702, 713, 715, 731, 738, 741], "A": [54, 54, 54, 54, 61, 61, 88, 88, 179, 179, 179, 179, 234, 234, 234, 234, 255, 255, 309, 309, 309, 309, 323, 323, 342, 342, 383, 383, 383, 383, 474, 474, 474, 474, 524, 524, 524, 524, 548, 548, 548, 548, 589, 589, 698, 698, 698, 698, 701, 701, 734, 734, 739, 739], "L": [64, 64, 79, 79, 123, 123, 171, 171, 185, 185, 198, 198, 221, 221, 233, 233, 268, 268, 280, 280, 303, 303, 330, 330, 334, 334, 395, 395, 422, 422, 441, 441, 488, 488, 527, 527, 567, 567, 577, 577, 592, 592, 613, 613, 668, 668, 694, 694, 706, 706, 725, 725, 738, 738]}, "dispersion_cm-1": {"(ζ, 0, 0)": {"ζ = 0": [-76, 0, 0, 0, 57, 82, 82, 128, 165, 167, 190, 199, 206, 223, 224, 245, 245, 284, 296, 305, 306, 312, 312, 334, 349, 382, 382, 383, 385, 394, 467, 481, 481, 507, 519, 529, 529, 545, 546, 549, 549, 586, 589, 621, 693, 694, 699, 701, 701, 702, 734, 736, 736, 745], "ζ = 1/4*": [-47, -21, 55, 80, 98, 114, 133, 155, 173, 173, 178, 187, 200, 226, 229, 246, 253, 259, 285, 288, 318, 322, 324, 333, 359, 365, 389, 390, 404, 417, 451, 461, 492, 496, 520, 529, 552, 557, 561, 564, 589, 592, 594, 611, 671, 687, 690, 701, 701, 707, 719, 733, 736, 747], "ζ = 1/2": [-49, 71, 84, 112, 112, 150, 152, 166, 175, 194, 197, 206, 214, 227, 236, 243, 248, 277, 280, 283, 292, 311, 328, 332, 333, 336, 395, 395, 412, 431, 440, 441, 488, 489, 522, 530, 560, 571, 571, 585, 591, 595, 613, 626, 651, 676, 683, 699, 702, 713, 715, 731, 738, 741]}, "(ζ, ζ, 0)": {"ζ = 0": [-76, 0, 0, 0, 57, 82, 82, 128, 165, 167, 190, 199, 206, 223, 224, 245, 245, 284, 296, 305, 306, 312, 312, 334, 349, 382, 382, 383, 385, 394, 467, 481, 481, 507, 519, 529, 529, 545, 546, 549, 549, 586, 589, 621, 693, 694, 699, 701, 701, 702, 734, 736, 736, 745], "ζ = 1/3*": [60, 60, 125, 125, 152, 153, 153, 153, 172, 172, 207, 214, 226, 232, 232, 237, 260, 260, 269, 269, 301, 301, 336, 336, 345, 345, 380, 381, 417, 428, 440, 445, 500, 502, 511, 511, 557, 557, 577, 577, 599, 614, 614, 617, 666, 666, 686, 686, 710, 710, 717, 727, 739, 739], "ζ = 1/2": [-49, 71, 84, 112, 112, 150, 152, 166, 175, 194, 197, 206, 214, 227, 236, 243, 248, 277, 280, 283, 292, 311, 328, 332, 333, 336, 395, 395, 412, 431, 440, 441, 488, 489, 522, 530, 560, 571, 571, 585, 591, 595, 613, 626, 651, 676, 683, 699, 702, 713, 715, 731, 738, 741]}, "(0, 0, ζ)": {"ζ = 0": [0, 0, 0, 57, 64, 82, 82, 128, 165, 165, 190, 190, 223, 223, 241, 245, 245, 284, 296, 305, 305, 312, 312, 334, 336, 349, 382, 382, 385, 385, 467, 467, 481, 481, 519, 519, 529, 529, 546, 546, 549, 549, 586, 592, 694, 694, 699, 701, 701, 702, 734, 736, 736, 740], "ζ = 1/4*": [28, 28, 47, 58, 63, 74, 74, 117, 170, 170, 187, 187, 226, 226, 242, 242, 245, 271, 307, 307, 309, 311, 311, 332, 336, 347, 382, 382, 384, 384, 469, 469, 479, 479, 520, 520, 527, 527, 546, 546, 549, 549, 587, 591, 695, 695, 700, 700, 700, 702, 734, 735, 738, 739], "ζ = 1/2": [54, 54, 54, 54, 61, 61, 88, 88, 179, 179, 179, 179, 234, 234, 234, 234, 255, 255, 309, 309, 309, 309, 323, 323, 342, 342, 383, 383, 383, 383, 474, 474, 474, 474, 524, 524, 524, 524, 548, 548, 548, 548, 589, 589, 698, 698, 698, 698, 701, 701, 734, 734, 739, 739]}}, "density_of_states": {"bin_width_cm-1": 40, "percent_of_modes": [1, 3, 5, 4, 8, 7, 6, 6, 7, 5, 3, 4, 4, 6, 8, 4, 3, 10, 6], "percent_imaginary": 1.4}, "mean_frequency_cm-1": null, "zero_point_energy_meV_per_atom": null, "vibrational_entropy_J_per_K_mol_atoms": null, "isochoric_heat_capacity_J_per_K_mol_atoms": null}, "structure": {"cell": {"a": 4.913, "c": 10.053}, "sites": [["Ca", "2b", 0, 0, 0], ["V", "2c", "1/3", "2/3", 0.25], ["As", "2d", "2/3", "1/3", 0.25], ["O", "12i", 0.0067, 0.383, 0.6476]], "relaxed_in": "r²SCAN", "starting_structure": "a calculated one from the Alexandria database"}, "ground_state": {"method": "r²SCAN", "program": "our DFT code", "energy_above_hull_meV_per_atom": 62, "magnetic_order": "none"}, "notes_on_the_results": {"notes": ["There are imaginary modes at 2 of the 4 wavevectors that were calculated. The lowest calculated mode is 76i cm⁻¹ at Γ. It has 50% of its kinetic energy on V and 41% on As, and moves the atoms mostly along c. V moves furthest. So the crystal would distort at 0 K, unless zero-point motion prevents it. Heat can make such a structure stable, which harmonic phonons can't show.", "The sums over the modes don't count as values, since they need every mode to be real. With every imaginary mode, which is 1.4% of all, taken as a real one of the same size, the sums over the zone give a mean frequency of 403 cm⁻¹, a zero-point energy of 75.0 meV per atom, and at 298 K an entropy of 17.6 and a heat capacity of 17.9 J/(K·mol of atoms). The lowest gap in the spectrum runs from 431 to 439 cm⁻¹."]}, "run_times": {"this_property": ["Our DFT code, r²SCAN single point (18 atoms, 192 k-points): 16 s on 4 vCPUs (AMD EPYC).", "Our DFT code, r²SCAN single point, 47 runs: from 11 s (18 atoms, 192 k-points) to 54 s (36 atoms, 96 k-points) on 16 vCPUs (AMD EPYC), summing to 22 min.", "Our DFT code, r²SCAN DFPT permittivity and Born charges with their ground state (18 atoms, 75 k-points, further k-points of its own for the field's response): 17 s on 16 vCPUs (AMD EPYC).", "phonopy, phonon spectrum and thermal properties from given force constants (18 atoms): 8 s on 4 vCPUs (AMD EPYC).", "phonopy, phonon density of states from given force constants (18 atoms): 5 s on 4 vCPUs (AMD EPYC).", "phonopy, phonon dispersion from given force constants (18 atoms): 2 s on 4 vCPUs (AMD EPYC).", "Together these used 5.9 vCPU-hours."]}}